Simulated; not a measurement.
{"formula": "KCo2RhCl8", "space_group": "R-3", "property": "effective masses", "method": {"name": "r²SCAN+U+rVV10 without spin–orbit coupling or phonons, as the bare bands' conductivity masses, averaged over each edge's carriers at 300 K", "program": "The DFT code and BoltzTraP2 26.3.1"}, "notes": ["A carrier's mass is the harmonic mean over directions.", "The distance to the next band is the least at one k-point, among the states within 0.1 eV of the edge.", "A density-of-states mass is that of one band with both spins which would hold as many carriers.", "The moments are held in their order, which a real crystal may have lost at 300 K. Another order, even of nearly the same energy, can halve or double a heavy mass.", "Values are capped at 50 mₑ. A heavier mass is only rough, and the interpolation's noise can make it far too light.", "These masses can depend strongly on the U, and with the same U two codes differed by a quarter in one of our tests. Real carriers in such a crystal may hop as small polarons, which are left out.", "Coordinates of k are in the reciprocal axes of the conventional cell.", "The remaining notes are on the crystal's structure and ground state.", "In our tests on five chlorides and bromides, the gap in r²SCAN with a U was up to 1.5 eV too narrow.", "r²SCAN+U+rVV10 can choose the wrong magnetic order, or give one to a crystal that really has none."], "caution": "Some of these results are doubtful; see the notes after them.", "structure": {"cell": {"a": 6.066, "c": 26.396}, "sites": [["K", "3a", 0, 0, 0], ["Co", "6c", 0, 0, 0.2412], ["Rh", "3b", 0, 0, 0.5], ["Cl", "6c", 0, 0, 0.3247], ["Cl", "18f", 0.0295, 0.3282, 0.5517]], "relaxed_in": "r²SCAN+U+rVV10 (U = 2.3 eV on Co)", "starting_structure": "a calculated one from the Alexandria database"}, "values": {"electron_mass_mₑ": 17, "electron_masses_by_direction_mₑ": {"in the ab plane": 12, "along c": "over 50"}, "electron_density_of_states_mass_mₑ": 12, "effective_density_of_conduction_states_at_300_K_per_cm3": 1e+21, "conduction_bottom_at": "zone-boundary point k = (0, 0.5, 1)", "distance_to_the_next_conduction_band_of_its_spin_eV": 0.0, "distance_to_the_conduction_bottom_of_the_other_spin_eV": 0.12, "hole_mass_mₑ": 4.6, "hole_masses_by_direction_mₑ": {"in the ab plane": 4.7, "along c": 4.6}, "hole_density_of_states_mass_mₑ": 9.7, "effective_density_of_valence_states_at_300_K_per_cm3": 7.6e+20, "valence_top_at": "zone-boundary point k = (0, 0.5, 1)", "distance_to_the_next_valence_band_of_its_spin_eV": 0.02, "distance_to_the_valence_top_of_the_other_spin_eV": 0.01}, "ground_state": {"method": "r²SCAN+U+rVV10", "program": "dft", "energy_above_hull_meV_per_atom": 79, "magnetic_order": "ferromagnetic", "kind_of_order_is_decided_in_this_method": false}, "notes_on_the_results": {"notes": ["Electrons, whose edge lies at the zone-boundary point k = (0, 0.5, 1): 11.8 mₑ in the ab plane and 96 along c, with a harmonic mean of 16.7. Their density-of-states mass, that of one band with both spins which would hold as many carriers as all their valleys do, is 11.8 mₑ. At the edge's own wavevector, the next band of its spin lies 0.12 eV higher. Among the states within 0.1 eV of the edge, that vertical distance falls to zero. The other spin's edge lies about 0.12 eV higher.", "The remaining notes are on the crystal's structure and ground state.", "The magnetic order is undecided, since the lowest states are too close to rank with confidence."], "on_the_method": {"known_error": "We have no test on magnets or on bands as narrow as its electrons' and holes', whose masses depend strongly on the functional and the U, and whose real carriers often hop as small polarons."}}, "run_times": {"this_property": ["r²SCAN+U+rVV10 single point with band energies, 5 runs (12 atoms, 200 k-points, spin-polarised): from 23 s (bands at 35 k-points) to 81 s (bands at 320 k-points) on 16 vCPUs (Intel Xeon), summing to 4.2 min.", "BoltzTraP2, band interpolation and Boltzmann transport (12 atoms, 12 bands, 531 irreducible k-points): 6 s on 4 vCPUs (AMD EPYC).", "Together these used 68 vCPU-minutes."]}}